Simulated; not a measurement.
{"formula": "AlTi3N2", "space_group": "P6_3/mmc", "property": "Bader charges", "method": {"name": "r²SCAN, with Bader's analysis of the density", "program": "our DFT code", "known_error": "In our tests on over 100 crystals, our DFT code's and VASP's mean charges of an element differed by 0.01 e in the median, and by about 0.3 e at most, in perchlorates, where our DFT code's match a calculation with all the electrons."}, "notes": ["Sites are numbered by element in the order of the structure's list, and are given only where an element's atoms differ by 0.05 e or more.", "A Bader charge is not an oxidation state: in a salt it's usually smaller, and in an alloy it also counts how the atoms share the space.", "Our own script averages the atoms' charges, and gives any maximum of the density on a bond between two like atoms of a non-metal or metalloid to those atoms.", "Electrons between the atoms, as in an electride, count as an atom's unless the density has a maximum there."], "values": {"mean_charges_e": {"Al": -0.83, "Ti": 1.51, "N": -1.84}, "charges_of_unlike_sites_e": {"Ti1": 1.79, "Ti2": 1.36}, "mean_basin_volumes_Å3": {"Al": 20.6, "Ti": 9.4, "N": 11.2}}, "structure": {"cell": {"a": 2.981, "c": 18.476}, "sites": [["Al", "2b", 0, 0, 0.25], ["Ti", "2a", 0, 0, 0], ["Ti", "4f", "1/3", "2/3", 0.1294], ["N", "4f", "1/3", "2/3", 0.5673]], "relaxed_in": "r²SCAN", "starting_structure": "a calculated one, made by putting other elements into a structure from the Materials Project or the Crystallography Open Database and relaxing it with the learned potential PET-OMat"}, "ground_state": {"method": "r²SCAN", "program": "our DFT code", "energy_above_hull_meV_per_atom": 15, "magnetic_order": "none"}, "run_times": {"this_property": ["Our DFT code, r²SCAN single point with Bader charges (12 atoms, 867 k-points): 47 s on 4 vCPUs (Intel Xeon)."]}}